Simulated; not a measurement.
{"formula": "Sr3Ti2RuO9", "space_group": "P-3m1", "property": "band gap", "method": {"name": "HSE06, without phonons or spin–orbit coupling", "program": "dft", "known_error": "In our one test on a magnet of a 4d or 5d metal HSE06's gap was about 2 eV wider than the measured one, and in 44 magnetic insulators of 3d metals it missed by 0.7 eV on average."}, "notes": ["The least direct gap is taken within one spin.", "HSE06's band edges were sought on its k-mesh, at points where the ground state's bands lie at or near their edges, and where its own levels pointed to a narrower gap. So a place that symmetry doesn't fix is usually taken from those bands, and is only rough.", "Coordinates of k are in the reciprocal axes of the conventional cell.", "The remaining notes are on the crystal's structure and ground state.", "Without a U, r²SCAN can turn an insulating oxide or halide with moments into a metal.", "r²SCAN can give a metal moments that are too large, or that the real one lacks, and can choose the wrong order."], "caution": "Some of these results are doubtful; see the notes after them.", "structure": {"cell": {"a": 5.531, "c": 6.78}, "sites": [["Sr", "1a", 0, 0, 0], ["Sr", "2d", "1/3", "2/3", 0.3327], ["Ti", "2d", "1/3", "2/3", 0.8341], ["Ru", "1b", 0, 0, 0.5], ["O", "3e", 0.5, 0, 0], ["O", "6i", 0.1675, 0.8325, 0.6678]], "relaxed_in": "r²SCAN", "starting_structure": "a calculated one from the Alexandria database"}, "values": {"band_gap_eV": 0.63, "gap_type": "indirect", "valence_top_at": "K", "conduction_bottom_at": "Γ", "least_direct_gap_eV": 1.5, "least_direct_gap_at": "near k = (0, 0.2, 0.25)"}, "ground_state": {"method": "r²SCAN", "program": "dft", "energy_above_hull_meV_per_atom": 0, "band_gap_eV": 0.0, "magnetic_order": "ferromagnetic"}, "notes_on_the_results": {"notes": ["Both edges belong to the minority spin.", "HSE06's state is the lower of two that were found with the d or f orbitals filled differently, by 13 meV per atom.", "HSE06 can hold up moments and open a false gap in a compound of a 4d or 5d metal that is really a metal, as many ruthenates and molybdates are.", "The structure was relaxed as a metal's, since r²SCAN leaves it no gap.", "The remaining notes are on the crystal's structure and ground state.", "The Ru ions lie on a symmetry axis and, by a rough count from the net moment, may have their d level partly filled. Uniform strains that split it led to no clearly lower state, but no run started from a Jahn–Teller distortion that alternates from ion to ion. So r²SCAN could have missed a gap that needs such a distortion, or an order of the orbitals or charges.", "The ground state's Fermi level lies about 0.7 eV below a gap of about 0.8 eV, with 2 holes between them for every 15 atoms.", "The ground state leaves out spin–orbit coupling, which is strong on Ru, and can change or remove the moments, and with them the order and any gap."]}, "run_times": {"this_property": ["HSE06 single point with band energies, 2 runs (15 atoms, 100 k-points, bands at 7 k-points, spin-polarised): 5.6 to 5.8 min each on 16 vCPUs (AMD EPYC).", "PBEsol+U single point, 4 runs (15 atoms, 18 k-points, spin-polarised): 15 to 51 s each on 4 vCPUs (AMD EPYC), summing to 2.1 min.", "PBEsol+U search for the lowest filling of the orbitals (15 atoms, 18 k-points, spin-polarised, light settings): 94 s on 4 vCPUs (AMD EPYC).", "PBEsol+U single point, 2 runs (15 atoms, 18 k-points, spin-polarised): 9 to 10 s each on 4 vCPUs (AMD EPYC).", "Together these used 3.3 vCPU-hours."]}}